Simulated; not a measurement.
{"formula": "Mg3InGa12", "space_group": "P4/mmm", "property": "electric field gradients and quadrupole couplings", "method": {"name": "r²SCAN", "program": "dft", "known_error": "In our tests on 74 crystals, 83 quadrupole couplings of various elements lay typically 10% from the measured ones, and within 25% four times in five, though small ones can be far off."}, "notes": ["The gradients are for atoms at rest. Vzz is the tensor's principal value of largest size. A coupling is the size of eQVzz/h, for the isotope's tabulated quadrupole moment Q (Stone, IAEA, INDC(NDS)-0833, 2021). A site's number counts its element's sites in the structure's order.", "Spin–orbit coupling is left out, which can move the gradients at and beside In. In our tests it moved some heavy elements' by next to nothing, and Bi's in Bi₂Se₃ by over half."], "caution": "Some of these results are doubtful; see the notes after them.", "values": {"sites": {"Mg1": {"Vzz_1e21_V_per_m2": -0.03}, "Mg2": {"Vzz_1e21_V_per_m2": 0.0}, "In": {"Vzz_1e21_V_per_m2": 4.37, "asymmetry": 0.0, "isotope": "115In", "quadrupole_coupling_size_MHz": 81.6, "highest_NQR_line_MHz": 13.6}, "Ga1": {"Vzz_1e21_V_per_m2": 3.2, "asymmetry": 0.0, "Vzz_axis": "along c", "isotope": "69Ga", "quadrupole_coupling_size_MHz": 13.2, "highest_NQR_line_MHz": 6.61}, "Ga2": {"Vzz_1e21_V_per_m2": 2.36, "asymmetry": 0.0, "Vzz_axis": "along c", "isotope": "69Ga", "quadrupole_coupling_size_MHz": 9.76, "highest_NQR_line_MHz": 4.88}, "Ga3": {"Vzz_1e21_V_per_m2": 3.23, "asymmetry": 0.0, "Vzz_axis": "along c", "isotope": "69Ga", "quadrupole_coupling_size_MHz": 13.3, "highest_NQR_line_MHz": 6.67}, "Ga4": {"Vzz_1e21_V_per_m2": 2.25, "asymmetry": 0.02, "Vzz_axis": "at right angles to c", "isotope": "69Ga", "quadrupole_coupling_size_MHz": 9.29, "highest_NQR_line_MHz": 4.65}, "Ga5": {"Vzz_1e21_V_per_m2": -1.65, "asymmetry": 0.09, "Vzz_axis": "at right angles to c", "isotope": "69Ga", "quadrupole_coupling_size_MHz": 6.84, "highest_NQR_line_MHz": 3.42}}}, "structure": {"cell": {"a": 4.14, "c": 17.171}, "sites": [["Mg", "1a", 0, 0, 0], ["Mg", "2g", 0, 0, 0.2422], ["In", "1b", 0, 0, 0.5], ["Ga", "1c", 0.5, 0.5, 0], ["Ga", "1d", 0.5, 0.5, 0.5], ["Ga", "2h", 0.5, 0.5, 0.242], ["Ga", "4i", 0, 0.5, 0.1214], ["Ga", "4i", 0, 0.5, 0.3645]], "relaxed_in": "r²SCAN", "starting_structure": "a calculated one from the Alexandria database"}, "ground_state": {"method": "r²SCAN", "program": "dft", "energy_above_hull_meV_per_atom": 98, "magnetic_order": "none"}, "notes_on_the_results": {"notes": ["At Ga2, a coarser mesh of k-points changes the gradient by 10%.", "At Ga3, a coarser mesh of k-points changes the gradient by 8%.", "At Ga4, a coarser mesh of k-points changes the gradient by 5%.", "At Ga5, a coarser mesh of k-points changes the gradient by 13%.", "By Löwdin's projections, Ga1's p orbital along the axis of Vzz holds 0.61 electrons, and the two across it 0.79 each on average; Ga2's p orbital along the axis of Vzz holds 0.55 electrons, and the two across it 0.61 each on average; Ga3's p orbital along the axis of Vzz holds 0.61 electrons, and the two across it 0.79 each on average. These counts move charge from anions to cations, so they compare only between sites with like neighbours, and to about 0.03 electron. In our tests an imbalance of under 0.2 electron followed the gradient poorly.", "At Mg2, Vzz is under 0.005 in size, and is counted as zero.", "At Mg1 and In, a coarser mesh of k-points may change the gradient by up to a quarter, or by 0.04 × 10²¹ V/m² where it is small.", "At Mg1 the asymmetry comes out as 0.00, and 25Mg's coupling and highest NQR line as 0.122 and 0.037 MHz. Only Vzz is given as a value, and it shows only that the gradient is near zero, since in a metal so small a one may be mostly the k-mesh's noise."]}, "run_times": {"this_property": ["r²SCAN single point with electric field gradients (16 atoms, 676 k-points): 11 s on 16 vCPUs (AMD EPYC).", "r²SCAN single point with electric field gradients (16 atoms, 288 k-points): 51 s on 4 vCPUs (Intel Xeon).", "r²SCAN single point (16 atoms, 768 k-points): 22 s on 16 vCPUs (AMD EPYC).", "Together these used 12 vCPU-minutes."]}}